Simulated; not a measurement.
{"formula": "LaMg2Ga6", "space_group": "Immm", "property": "plasma frequency and Fermi velocity", "method": {"name": "r²SCAN", "program": "The DFT code and BoltzTraP2 26.3.1", "known_error": "In our tests on 28 metals, its plasma frequencies missed the measured ones by 13% in the median and were mostly too high, most of all in the magnets Fe and FeSn, at 1.7 and 2.6 times the measured."}, "notes": ["BoltzTraP2 interpolated the bands from 4063 irreducible k-points. The sums over the Fermi surface are at 300 K, without spin–orbit coupling. The plasma frequency is Drude's, unscreened. All electrons are taken to have one mean free path λ, which isn't calculated. Correlations that make electrons heavier are left out."], "structure": {"cell": {"a": 4.219, "b": 7.225, "c": 12.103}, "sites": [["La", "2a", 0, 0, 0], ["Mg", "4j", 0.5, 0, 0.3828], ["Ga", "4h", 0, 0.1742, 0.5], ["Ga", "8l", 0, 0.3087, 0.3071]], "relaxed_in": "r²SCAN", "starting_structure": "a calculated one from the Alexandria database"}, "values": {"plasma_frequency_eV": 3.65, "rms_fermi_velocity_1e5_m_per_s": 5.74, "resistivity_times_mean_free_path_1e-16_ohm_m2": 23.1, "lowest_plasma_frequency_eV": 3.27, "highest_plasma_frequency_eV": 3.94, "resistivity_times_mean_free_path_along_best_axis_1e-16_ohm_m2": 21.2, "resistivity_times_mean_free_path_along_worst_axis_1e-16_ohm_m2": 27.2}, "ground_state": {"method": "r²SCAN", "program": "dft", "energy_above_hull_meV_per_atom": 47, "magnetic_order": "none"}, "notes_on_the_results": {"notes": ["The plasma frequency is 3.94 eV along c, 3.71 along a and 3.27 along b, with a root mean square of 3.65. On their own k-mesh, these sums have 0.32 states per eV and atom at the Fermi level.", "The resistivity times λ is 21.2 × 10⁻¹⁶ Ω m² along c, 21.9 along a and 27.2 along b, with a harmonic mean of 23.1."]}, "run_times": {"this_property": ["r²SCAN single point with band energies (9 atoms, 240 k-points, bands at 77 k-points): 16 s on 4 vCPUs (AMD EPYC).", "r²SCAN single point with band energies, 9 runs (9 atoms, 240 k-points): from 11 s (bands at 192 k-points) to 40 s (bands at 2,031 k-points) on 16 vCPUs (AMD EPYC), summing to 3.2 min.", "BoltzTraP2, band interpolation and Boltzmann transport, 4 runs (9 atoms, 6 bands): from 6 s (77 irreducible k-points) to 11 s (1,319 irreducible k-points) on 4 vCPUs (AMD EPYC), summing to 30 s.", "BoltzTraP2, band interpolation and Boltzmann transport (9 atoms, 6 bands, 4,063 irreducible k-points): 60 s on 32 vCPUs (AMD EPYC).", "Together these used 87 vCPU-minutes."]}}